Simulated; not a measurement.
{"formula": "TbNi4Au", "space_group": "F-43m", "property": "electric field gradients and quadrupole couplings", "method": {"name": "r²SCAN", "program": "our DFT code", "known_error": "In our tests on 74 crystals, none a known magnet or with a U, 83 quadrupole couplings lay typically 10% from the measured ones, but small ones can be far off, and in four salts with nearly degenerate d orbitals Fe's Mössbauer splittings were mostly 1.6 to 3 times too large."}, "notes": ["The gradients are for atoms at rest. Vzz is the tensor's principal value of largest size. A coupling is the size of eQVzz/h, for the isotope's tabulated quadrupole moment Q (Stone, IAEA, INDC(NDS)-0833, 2021).", "Spin–orbit coupling is left out, which can move the gradients at and beside Au. In our tests it moved some heavy elements' by next to nothing, and Bi's in Bi₂Se₃ by over half.", "The gradient at Ni is less sure than the known error says. In our repeats of gradients over 0.3 × 10²¹ V/m² that passed our other checks, our DFT code's and VASP's sizes differed by over a quarter at 17 of 48 sites of Ni and 12 of 44 of Ir, against 4% of all others.", "The gradients are those of the magnetic state, whose order, uneven filling of the orbitals or slight distortion can give a site a gradient or an asymmetry that the structure's symmetry forbids. Where it makes a site's atoms differ, the largest is given. An NQR line leaves out the hyperfine field of that order, which would split it.", "In our tests on five metals of lanthanides with 4f in the core, each relaxed in both codes, our DFT code's and VASP's gradients at atoms other than the lanthanide and Pt differed by up to a quarter, and small ones and their asymmetries by more.", "Any hyperfine field from the 4f moments of Tb is left out.", "The remaining notes are on the crystal's structure and ground state.", "Tb is calculated as trivalent, with its 4f electrons held in the core, so their moment and levels are left out. Its PAW file is pslibrary's, regenerated with an added f projector that was set by agreement with VASP.", "The ground state's values with spin–orbit coupling are our DFT code's without it, plus the changes that VASP finds in r²SCAN, since our DFT code can't add it with our PAW files that hold 4f electrons in the core."], "caution": "Some of these results are doubtful; see the notes after them.", "values": {"sites": {"Tb": {"Vzz_1e21_V_per_m2": 0.0}, "Ni": {"Vzz_1e21_V_per_m2": 0.22, "asymmetry": 0.0, "Vzz_axis": "along ⟨111⟩", "isotope": "61Ni", "quadrupole_coupling_size_MHz": 0.88, "highest_NQR_line_MHz": 0.44}, "Au": {"Vzz_1e21_V_per_m2": 0.0}}}, "structure": {"cell": {"a": 6.924}, "sites": [["Tb", "4a", 0, 0, 0], ["Ni", "16e", 0.6241, 0.6241, 0.6241], ["Au", "4c", 0.25, 0.25, 0.25]], "relaxed_in": "r²SCAN", "starting_structure": "a calculated one from the Materials Project"}, "ground_state": {"method": "r²SCAN", "program": "our DFT code", "energy_above_hull_meV_per_atom": 27, "magnetic_order_without_4f_moments": "ferromagnetic"}, "notes_on_the_results": {"notes": ["At Ni, a coarser mesh of k-points changes the gradient by 7%.", "Among the atoms of Ni, Vzz lies along 4 different directions.", "By Löwdin's projections, Ni's d orbitals hold 8.87 electrons, and dxy + dx²−y² − (dxz + dyz)/2 − dz² is +0.17, with z along the axis of Vzz. These counts move charge from anions to cations, so they compare only between sites with like neighbours, and to about 0.03 electron. A positive imbalance makes Vzz more positive, but uneven p orbitals, which aren't counted, often outweigh it.", "The remaining notes are on the crystal's structure and ground state.", "Learned potentials relaxed some other structures of this formula and put them higher, and DFT didn't calculate them, so one may still be lower.", "DFT often gives a metal weak moments, outside its 4f shells, that the real one lacks, so this one's may not be real."]}, "run_times": {"this_property": ["Our DFT code, r²SCAN single point with electric field gradients (6 atoms, 17×17×17 k-mesh, spin-polarised): 38 s on 16 vCPUs (AMD EPYC).", "Our DFT code, r²SCAN single point with electric field gradients (6 atoms, 13×13×13 k-mesh, spin-polarised): 52 s on 4 vCPUs (AMD EPYC).", "Our DFT code, r²SCAN single point (6 atoms, 10×10×10 k-mesh, spin-polarised): 38 s on 4 vCPUs (AMD EPYC).", "Together these used 16 vCPU-minutes."]}}